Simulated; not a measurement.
{"formula": "Ti3MoAu", "space_group": "Cmcm", "property": "Bader charges", "method": {"name": "r²SCAN, with Bader's analysis of the density", "program": "our DFT code", "known_error": "In our tests on over 100 crystals, our DFT code's and VASP's mean charges of an element differed by 0.01 e in the median, and by about 0.3 e at most, in perchlorates, where our DFT code's match a calculation with all the electrons."}, "notes": ["Sites are numbered by element in the order of the structure's list, and are given only where an element's atoms differ by 0.05 e or more.", "A Bader charge is not an oxidation state: in a salt it's usually smaller, and in an alloy it also counts how the atoms share the space.", "Our own script averages the atoms' charges, and gives any maximum of the density on a bond between two like atoms of a non-metal or metalloid to those atoms.", "Electrons between the atoms, as in an electride, count as an atom's unless the density has a maximum there.", "The values leave out spin–orbit coupling."], "values": {"mean_charges_e": {"Ti": 0.95, "Mo": -0.93, "Au": -1.93}, "charges_of_unlike_sites_e": {"Ti1": 0.75, "Ti2": 1.32, "Ti3": 0.78}, "mean_basin_volumes_Å3": {"Ti": 11.9, "Mo": 21.0, "Au": 23.8}}, "structure": {"cell": {"a": 4.462, "b": 16.199, "c": 4.455}, "sites": [["Ti", "4c", 0, 0.0522, 0.25], ["Ti", "4c", 0, 0.2496, 0.25], ["Ti", "4c", 0, 0.4468, 0.25], ["Mo", "4c", 0, 0.8472, 0.25], ["Au", "4c", 0, 0.6499, 0.25]], "relaxed_in": "r²SCAN", "starting_structure": "a calculated one from the Alexandria database"}, "ground_state": {"method": "r²SCAN", "program": "our DFT code", "energy_above_hull_meV_per_atom": 76, "magnetic_order": "none"}, "run_times": {"this_property": ["Our DFT code, r²SCAN single point with Bader charges (10 atoms, 512 k-points): 79 s on 4 vCPUs (Intel Xeon)."]}}